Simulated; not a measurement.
{"formula": "SrHfTeO6", "space_group": "P-31c", "property": "spin–orbit splittings at the band edges", "method": {"name": "r²SCAN with spin–orbit coupling", "program": "dft", "known_error": "In our tests on 11 semiconductors with no atom heavier than tellurium, r²SCAN's split-off energies were typically 5% under the measured ones (in Carrier and Wei, arXiv:cond-mat/0403409), while its gaps are usually too narrow, and its spin splittings have had only one test against measurement (Sakano et al., arXiv:1205.3005)."}, "notes": ["The bands, and so the gap, were made self-consistent with spin–orbit coupling, with no atom moved.", "The crystal has an inversion, which with time reversal keeps every level twofold, so no band's spins are split.", "The remaining notes are on the crystal's structure and ground state.", "The gap in r²SCAN is typically 20 to 30% too narrow, by our tests."], "values": {"r²SCAN_gap_without_the_coupling_eV": 3.7, "r²SCAN_gap_with_the_coupling_eV": 3.7, "valence_top_at": "M", "conduction_bottom_at": "Γ", "valence_spin_splitting_meV": 0, "valence_spin_splitting_coefficient_α_eV_Å": 0, "conduction_spin_splitting_meV": 0, "conduction_spin_splitting_coefficient_α_eV_Å": 0}, "structure": {"cell": {"a": 5.388, "c": 10.554}, "sites": [["Sr", "2b", 0, 0, 0], ["Hf", "2c", "1/3", "2/3", 0.25], ["Te", "2d", "2/3", "1/3", 0.25], ["O", "12i", 0.0217, 0.3886, 0.6468]], "relaxed_in": "r²SCAN", "starting_structure": "a calculated one from the Alexandria database"}, "ground_state": {"method": "r²SCAN", "program": "dft", "energy_above_hull_meV_per_atom": 12, "magnetic_order": "none"}, "notes_on_the_results": {"notes": ["Without the coupling, neither edge is a threefold level that lies clear of the other bands, so no split-off energy is given."]}, "run_times": {"this_property": ["r²SCAN+SOC single point with band energies (18 atoms, 48 k-points, with a search for the band edges over many further k-points): 16 s on 16 vCPUs (AMD EPYC)."]}}